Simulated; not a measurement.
{"formula": "Mg2Si", "space_group": "Fm-3m", "property": "sound speeds, the Debye temperature, and rough estimates of the thermal conductivity", "method": {"name": "Christoffel's equation for sound, starting from the crystal as relaxed in RPBE", "program": "dft", "run_in": "RPBE", "by_quantity": ["Debye temperature, longitudinal speed of sound, transverse speed of sound: RPBE, from the elastic constants"], "in_general": "The elastic constants, from strained cells in the ground state's own method, give the speeds and the Debye temperature. Cahill's model gives the conductivity of a glass, and Slack's formula a rough one for the crystal, with no scattering calculated and the anharmonicity guessed from Poisson's ratio. In our test on 51 measured crystals, with r²SCAN's elastic constants, Slack's was typically off by a factor of 2.6, either way. The ground state's own program gives the stresses. Our own scripts fit the elastic constants to them, and apply the published formulas."}, "values": {"longitudinal_sound_speed_of_a_polycrystal_in_km/s": 7.57, "shear_sound_speed_of_a_polycrystal_in_km/s": 4.79, "Debye_mean_of_the_sound_speeds_in_km/s": 5.27, "highest_sound_speed_in_any_direction_in_km/s": 7.65, "lowest_sound_speed_in_any_direction_in_km/s": 4.73, "acoustic_impedance_of_a_polycrystal_in_MRayl": 14.6, "Debye_temperature_from_the_elastic_constants_in_K": 559, "least_lattice_thermal_conductivity_at_300_K_by_Cahill's_model_in_W/(m_K)": 1.01, "lattice_thermal_conductivity_at_300_K_by_Slack's_formula_in_W/(m_K)": 49.0}, "structure": {"cell": {"a": 6.419}, "sites": [["Mg", "8c", 0.25, 0.25, 0.25], ["Si", "4a", 0, 0, 0]], "relaxed_in": "RPBE", "starting_structure": "a measured one from the Crystallography Open Database"}, "notes_on_the_results": {"notes": ["Sound, from the elastic constants by the DFT code's RPBE: in a polycrystal 7.57 km/s lengthwise and 4.79 in shear, from a bulk modulus of 51.7 GPa, a shear modulus of 44.1 GPa and a density of 1.93 g/cm³. Its acoustic impedance is 14.6 MRayl.", "The three waves' speeds in km/s are 7.65, 4.73 and 4.73 along a. Over all directions they range from 4.73 to 7.65.", "Debye temperature: 559 K, from a mean speed of 5.27 km/s, which is over the single crystal's directions and weights the slowest waves most.", "Cahill's model gives 1.01 W/(m K) at 300 K for the conductivity that its lattice would have as a glass, which is roughly the least that it could have.", "Slack's formula gives 49 W/(m K) at 300 K, for 3 atoms in the primitive cell and a Grüneisen parameter of 1.17, which is only guessed from Poisson's ratio, 0.17. No scattering of phonons was calculated."]}, "run_times": {"this_calculation": ["RPBE relaxation in a fixed cell for the elastic constants, 2 runs (3 atoms, 16×16×16 k-mesh, 3 steps): 5 s each on 16 vCPUs (Intel Xeon)."]}}